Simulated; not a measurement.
{"formula": "Na3Ca2ZrO6", "space_group": "C2/m", "property": "electric field gradients and quadrupole couplings", "method": {"name": "r²SCAN", "program": "dft", "known_error": "In our tests on 74 crystals, none a known magnet or with a U, 83 quadrupole couplings lay typically 10% from the measured ones, but small ones can be far off, and in four salts with nearly degenerate d orbitals Fe's Mössbauer splittings were mostly 1.6 to 3 times too large."}, "notes": ["The gradients are for atoms at rest. Vzz is the tensor's principal value of largest size. A coupling is the size of eQVzz/h, for the isotope's tabulated quadrupole moment Q (Stone, IAEA, INDC(NDS)-0833, 2021). A site's number counts its element's sites in the structure's order.", "The gradients are those of the magnetic state, whose order, uneven filling of the orbitals or slight distortion can give a site a gradient or an asymmetry that the structure's symmetry forbids. Where it makes a site's atoms differ, the largest is given. An NQR line leaves out the hyperfine field of that order, which would split it.", "The remaining notes are on the crystal's structure and ground state.", "r²SCAN can give a metal moments that are too large, or that the real one lacks, and can choose the wrong order."], "caution": "Some of these results are doubtful; see the notes after them.", "structure": {"cell": {"a": 5.82, "b": 10.075, "c": 5.763, "beta": 109.88}, "sites": [["Na", "2a", 0, 0, 0], ["Na", "4g", 0, 0.3326, 0], ["Ca", "4h", 0, 0.1671, 0.5], ["Zr", "2d", 0, 0.5, 0.5], ["O", "4i", 0.2666, 0, 0.7131], ["O", "8j", 0.225, 0.3476, 0.7171]], "relaxed_in": "r²SCAN", "starting_structure": "a calculated one from the Alexandria database"}, "values": {"sites": {"Na1": {"Vzz_1e21_V_per_m2": 1.13, "asymmetry": 0.96, "Vzz_axis": "towards a neighbouring O", "isotope": "23Na", "quadrupole_coupling_size_MHz": 2.84, "highest_NQR_line_MHz": 1.63}, "Na2": {"Vzz_1e21_V_per_m2": -0.64, "asymmetry": 0.33, "Vzz_axis": "at 17° to its shortest bond (to O)", "isotope": "23Na", "quadrupole_coupling_size_MHz": 1.62, "highest_NQR_line_MHz": 0.823}, "Ca": {"Vzz_1e21_V_per_m2": 3.05, "asymmetry": 0.1, "isotope": "43Ca", "quadrupole_coupling_size_MHz": 3.01, "highest_NQR_line_MHz": 0.643}, "Zr": {"Vzz_1e21_V_per_m2": 3.55, "asymmetry": 0.25, "isotope": "91Zr", "quadrupole_coupling_size_MHz": 15.1, "highest_NQR_line_MHz": 4.48}, "O1": {"Vzz_1e21_V_per_m2": 2.53, "asymmetry": 0.07, "isotope": "17O", "quadrupole_coupling_size_MHz": 1.56, "highest_NQR_line_MHz": 0.469}, "O2": {"Vzz_1e21_V_per_m2": 1.8, "asymmetry": 0.01, "isotope": "17O", "quadrupole_coupling_size_MHz": 1.12, "highest_NQR_line_MHz": 0.335}}}, "ground_state": {"method": "r²SCAN", "program": "dft", "energy_above_hull_meV_per_atom": 71, "magnetic_order": "ferromagnetic", "kind_of_order_is_decided_in_this_method": false}, "notes_on_the_results": {"notes": ["At Ca, Zr, O1 and O2, a coarser mesh of k-points may change the gradient by up to a quarter, or by 0.04 × 10²¹ V/m² where it is small.", "Where the asymmetry is near 1, Vzz's sign and axis say little.", "The remaining notes are on the crystal's structure and ground state.", "The magnetic order is undecided, since the lowest states are too close to rank with confidence.", "The ground state's Fermi level lies about 0.2 eV below a gap of about 5.1 eV, with 1 hole between them for every 12 atoms. The crystal's carriers and moments are those of holes in its anions' p bands. A functional without exact exchange spreads such holes too far, and so can a hybrid on the same symmetric structure. A real crystal would probably trap them, on single anions or in bonds between two, and not be a magnetic metal."]}, "run_times": {"this_property": ["r²SCAN single point with electric field gradients, 2 runs (12 atoms, spin-polarised): 20 s (576 k-points) and 60 s (11×11×11 k-mesh) on 16 vCPUs (AMD EPYC)."]}}